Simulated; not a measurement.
{"formula": "Y10In3Bi3", "space_group": "P-62m", "property": "a calculation that gave no result", "of": {"calculation": "magnetocrystalline anisotropy", "settings": {"functional": "r2SCAN", "self-consistent": false}}, "method": {"name": "magnetocrystalline anisotropy, for the crystal as relaxed in r²SCAN", "program": "dft"}, "caution": "The crystal's structure or ground state is in some doubt; see the notes after the results.", "structure": {"cell": {"a": 9.032, "c": 6.636}, "sites": [["Y", "3f", 0.2385, 0, 0], ["Y", "3g", 0.762, 0, 0.5], ["Y", "4h", "1/3", "2/3", 0.2425], ["In", "3f", 0.6064, 0, 0], ["Bi", "3g", 0.3951, 0, 0.5]], "relaxed_in": "r²SCAN", "starting_structure": "a calculated one from the Alexandria database"}, "ground_state": {"method": "r²SCAN", "program": "dft", "energy_above_hull_meV_per_atom": 0, "magnetic_order": "ferromagnetic", "kind_of_order_is_decided_in_this_method": false}, "notes_on_the_results": {"notes": ["The anisotropy is not settled, since the spins' response to spin–orbit coupling could not be solved.", "The remaining notes are on the crystal's structure and ground state.", "The magnetic order is undecided, since the lowest states are too close to rank with confidence. DFT often gives a metal weak moments that the real one lacks, so this one's may not be real."]}, "run_times": {"this_calculation": ["r²SCAN single point with force-theorem magnetic anisotropy, stopped by an error (16 atoms, 96 k-points, spin-polarised): 2.1 min on 16 vCPUs (AMD EPYC)."]}}